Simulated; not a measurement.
{"formula": "La2Rh5As2", "space_group": "P4/mmm", "property": "orbital make-up of the electronic states", "method": {"name": "r²SCAN, with Löwdin's projections of the states", "program": "our DFT code", "known_error": "In our tests on 61 crystals, our DFT code and VASP agreed within 0.05 eV on a centre and 1 point on a share nine times in ten, but another choice of orbitals often changes a share by 10 to 60% of itself, and typically moves a centre by 0.1 eV, or by 0.3 for an early metal's d and 0.7 for a metal's p."}, "notes": ["Our DFT code projects the states on free atoms' orbitals, made orthogonal by Löwdin's method, and our own script averages over energy, so counts and shares are approximate.", "A shell's centre is the mean energy of the middle 80% of its filled states, over all its element's atoms, and its marks are the means around their 10% and 90% points. Its count includes its share of the bonds, so a formally empty shell has one too.", "Energies are from the Fermi level, and states are counted down to −12 eV, or −17 for La 5d, As 4s and As 4p. A shell may have gaps between its marks, so its centre is a mean and needn't be a level. Weight in a distant band can pull a mark far out, and the centre too.", "Densities of states are of both spins, and are converged to about 5%, except beside narrow peaks and in dips. Those at the Fermi level are averaged over about 0.1 eV, so beside a steep edge they take in its tail.", "The rest of the states lies in shells that aren't named, such as most elements' outer s, or in no orbital, as between the atoms. Most metals' empty p shells aren't projected on, so their neighbours' counts and shares take in part of that weight.", "The d shell of La is wide enough to take in part of the neighbours' states, so its weight in the filled states and at the Fermi level can be too high.", "The f shell of La is empty in the free atom, so its count is mixed in from other states, and its weight in the filled states and at the Fermi level depends much on the projection."], "structure": {"cell": {"a": 4.273, "c": 9.054}, "sites": [["La", "1a", 0, 0, 0], ["La", "1b", 0, 0, 0.5], ["Rh", "1c", 0.5, 0.5, 0], ["Rh", "4i", 0, 0.5, 0.2321], ["As", "2h", 0.5, 0.5, 0.3451]], "relaxed_in": "r²SCAN", "starting_structure": "a calculated one from the Alexandria database"}, "values": {"filled_shells": {"La 5d": {"electrons_per_atom": 2.1, "centre_eV": -2.86, "lower_mark_eV": -6.4, "upper_mark_eV": -0.9}, "La 4f": {"electrons_per_atom": 0.2, "centre_eV": -1.97, "lower_mark_eV": -4.1, "upper_mark_eV": -0.7}, "Rh 4d": {"electrons_per_atom": 8.3, "centre_eV": -2.41, "lower_mark_eV": -4.5, "upper_mark_eV": -0.9}, "As 4s": {"electrons_per_atom": 1.5, "centre_eV": -12.35, "lower_mark_eV": -13.1, "upper_mark_eV": -8.1}, "As 4p": {"electrons_per_atom": 3.4, "centre_eV": -4.7, "lower_mark_eV": -6.2, "upper_mark_eV": -1.4}}, "states_at_the_fermi_level_per_eV_per_atom": 0.3, "mean_states_per_eV_per_atom_in_ranges_from_the_fermi_level": {"−1.5 to 0 eV": 0.89, "−0.3 to 0 eV": 0.41, "0 to 0.3 eV": 0.38, "0 to 1.5 eV": 0.47}, "shares_at_the_fermi_level_percent": {"Rh 4d": 49, "La 5d": 15, "As 4p": 11, "La 4f": 2, "As 4s": 2, "the rest": 21}, "states_at_the_fermi_level_per_eV_per_atom_of_its_element": {"La 5d": 0.2, "La 4f": 0.032, "Rh 4d": 0.27, "As 4s": 0.024, "As 4p": 0.15}}, "ground_state": {"method": "r²SCAN", "program": "our DFT code", "energy_above_hull_meV_per_atom": 55, "magnetic_order": "none"}, "notes_on_the_results": {"notes": ["Within 1.5 eV of the Fermi level the density of states, per eV and atom and averaged over about 0.1 eV, is highest (1.57) at the lower end of that range. Within 1.5 eV of the Fermi level it is lowest (0.30) at the Fermi level."]}, "run_times": {"this_property": ["Our DFT code, r²SCAN single point with density of states (9 atoms, 256 k-points, 1,800-point k-mesh for the density of states): 11 s on 16 vCPUs (AMD EPYC)."]}}